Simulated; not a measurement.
{"material": "amorphous Hf₈₅Si₁₀Ta₅ oxide", "nominal_atomic_percent": {"Hf": 28.1, "O": 66.94, "Si": 3.31, "Ta": 1.65}, "how_its_cells_were_made": "The learned potential PET-MAD-S 1.6 cooled 6 melts of about 100 atoms (starting temperature 4100 to 4400 K) at 91 to 97 K/ps, with its pressure corrected to DFT's, to 45% of their starting temperature, and then to 300 K in a few ps. VASP, in r²SCAN+rVV10 without spin, then relaxed each glass's atoms and volume at 0 K. Springs kept the hot anions from pairing. So fast a quench leaves more disorder than a real glass has, and the composition may really crystallise or unmix.", "cell": "Number 1 of 6. One cell's values scatter about the glass's.", "atoms_in_the_cell": {"Hf": 28, "O": 67, "Si": 3, "Ta": 2}, "structure": {"method": "A learned potential's quench, last relaxed in r²SCAN+rVV10 by our DFT code.", "cubic_cell_side_angstrom": 10.603, "positions_angstrom": {"Hf": [[9.77, 3.65, 3.96], [2.6, 5.4, 9.42], [2.69, 7.45, 1.38], [5.32, 5.6, 1.29], [10.01, 1.23, 6.26], [2.26, 7.37, 6.81], [7.25, 0.99, 2.28], [7.71, 9.22, 8.11], [2.6, 10.6, 0.7], [6.96, 6.31, 5.91], [10.54, 5.08, 0.89], [10.48, 1.0, 2.07], [0.38, 8.64, 9.87], [6.47, 3.79, 3.74], [5.22, 6.69, 8.66], [2.27, 1.27, 4.37], [8.26, 6.2, 9.46], [0.57, 6.79, 3.96], [3.23, 0.68, 7.45], [8.36, 9.36, 4.48], [3.58, 4.92, 4.35], [0.01, 4.51, 6.91], [5.39, 8.63, 2.8], [0.71, 2.05, 9.34], [5.14, 3.45, 7.27], [8.1, 6.55, 2.7], [2.43, 3.31, 1.65], [4.75, 2.36, 10.26]], "O": [[2.5, 3.12, 3.66], [4.0, 6.53, 10.59], [6.41, 5.72, 10.06], [6.52, 7.34, 1.66], [2.31, 8.79, 10.45], [1.16, 3.99, 10.11], [8.66, 8.3, 6.36], [8.1, 5.18, 4.55], [7.16, 7.22, 7.93], [5.24, 1.28, 7.14], [1.91, 5.34, 1.9], [6.43, 5.02, 7.27], [5.83, 1.84, 3.52], [0.8, 2.79, 7.52], [6.49, 2.21, 0.77], [9.31, 5.5, 7.95], [0.8, 8.56, 7.85], [4.63, 4.16, 2.68], [5.9, 8.67, 9.4], [0.41, 7.6, 5.81], [3.73, 1.71, 1.29], [8.18, 2.67, 3.21], [5.03, 7.25, 6.56], [5.53, 5.36, 4.75], [1.77, 0.34, 2.69], [7.17, 0.22, 9.4], [9.58, 10.17, 7.64], [6.39, 2.92, 9.01], [3.77, 9.24, 1.77], [3.59, 2.42, 8.57], [0.09, 1.73, 4.23], [4.24, 4.91, 8.41], [1.62, 0.85, 6.24], [8.98, 8.2, 9.39], [9.95, 5.46, 2.82], [6.17, 9.61, 6.42], [1.59, 5.59, 7.61], [1.38, 1.76, 0.64], [1.32, 7.97, 2.64], [0.26, 10.16, 0.56], [3.49, 9.28, 6.91], [0.17, 3.22, 2.09], [1.88, 0.45, 9.02], [9.37, 3.13, 5.94], [8.86, 4.11, 10.34], [0.98, 6.66, 10.45], [4.03, 0.76, 5.12], [10.3, 9.93, 5.32], [2.54, 6.53, 4.95], [4.22, 6.78, 2.61], [6.29, 10.04, 1.2], [6.44, 2.86, 5.67], [6.99, 7.69, 4.19], [8.86, 1.49, 0.84], [9.44, 7.84, 3.62], [9.37, 1.87, 8.79], [4.4, 8.75, 4.52], [8.03, 0.63, 5.62], [8.95, 10.52, 2.88], [7.06, 4.87, 2.13], [9.05, 6.49, 0.75], [6.55, 10.18, 3.77], [3.22, 7.21, 8.51], [3.71, 3.76, 5.9], [3.81, 4.07, 0.24], [4.5, 0.24, 9.96], [0.48, 4.9, 5.01]], "Si": [[4.81, 8.78, 6.04], [10.24, 8.89, 6.62], [5.93, 10.07, 10.21]], "Ta": [[8.0, 2.45, 9.99], [6.05, 1.0, 5.36]]}}, "density": {"method": "The volume that VASP's r²SCAN+rVV10 gave after the learned potential's quench.", "known_error": "It was 4% from the measured density (root mean square) in 45 oxide glasses and dense films.", "g_per_cm3": 9.08}, "thermal_conductivity": {"method": "Calculated by the harmonic theory of Allen and Feldman, in r²SCAN+rVV10 without spin, by our plane-wave PAW DFT code. That relaxed the cell's atoms again at its volume, to 0.003 eV/Å, and found its force constants by perturbation theory, at 500 eV and Γ. They were interpolated to 4×4×4 wavevectors, with the long-ranged forces of the Born charges. A mode's diffusivity sums its couplings to the others by the heat flux, and we gave that sum's delta function a Gaussian's standard deviation of 1.2 meV, which is four spacings of the lower half of the modes. The modes have Bose–Einstein statistics, and the structure is frozen at every temperature. Anharmonicity, the long free paths of sound waves, any electrons' heat and a film's interfaces are left out.", "known_error": "It usually reads low, and it failed its check on films. For about 55 bulk oxide glasses at room temperature, it gave a median 0.8 of the measured value, and 0.65 to 1.1 for eight in ten. About a quarter of those were measured as diffusivities, which we multiplied by our own heat capacities. For 19 oxide and nitride films the median was 0.8 too, but that range was 0.5 to 1.6, and it predicted the changes between one laboratory's films no better than assuming none. In–Zn and In–Ga–Zn oxides read 0.45 to 0.75, and no oxide of Hf or Zr could be checked. Other temperatures are nearly unchecked, and the cold values can be much lower still, as Si₃N₄'s was at 100 K.", "at_300_k_w_per_m_k": 0.778, "along_x_y_and_z_at_300_k_w_per_m_k": [0.781, 0.801, 0.753], "by_temperature_w_per_m_k": {"100 K": 0.377, "150 K": 0.52, "200 K": 0.633, "250 K": 0.717, "300 K": 0.778, "400 K": 0.856, "500 K": 0.9, "600 K": 0.926}}, "dielectric_response": {"method": "Perturbation theory in r²SCAN+rVV10 by our DFT code, on a shifted 2×2×2 mesh, with the ions' part from the harmonic modes at Γ. One soft mode can dominate that part in a cell.", "known_error": "These weren't themselves checked against measurements. In 356 oxide cells both constants were a median 2% above those of a method in VASP, whose static constant erred by about 25% against measured oxides. That one was 1.6 to 1.8 times too high for five of nine films with much La or Zr, and only 0.4 to 0.6 of the four highest measured constants, those of Nb₂O₅, SrTa₂O₆, LaLuO₃ and a bismuth borate.", "electronic_dielectric_constant": 4.33, "static_dielectric_constant": 19.8, "mean_born_charges_e": {"Hf": 5.0, "O": -2.42, "Si": 3.54, "Ta": 5.91}}, "run_times": ["r²SCAN+rVV10 relaxation, perturbation theory with a field and Allen–Feldman sums in our DFT code (100 atoms): 775 s on 16 vCPUs (AMD EPYC)."]}